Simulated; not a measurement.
{"material": "amorphous In₆₆Sn₂₃Zr₁₁ oxide", "nominal_atomic_percent": {"In": 24.72, "O": 62.55, "Sn": 8.61, "Zr": 4.12}, "how_its_cells_were_made": "The learned potential PET-MAD-S 1.6 cooled 6 melts of about 97 atoms (starting temperature 3600 to 4200 K) at 80 to 280 K/ps, with its pressure corrected to DFT's, to 45% of their starting temperature, and then to 300 K in a few ps. VASP, in r²SCAN+rVV10 without spin, then relaxed each glass's atoms and volume at 0 K. Springs kept the hot anions from pairing. So fast a quench leaves more disorder than a real glass has, and the composition may really crystallise or unmix.", "cell": "Number 1 of 6. One cell's values scatter about the glass's.", "atoms_in_the_cell": {"In": 24, "O": 62, "Sn": 9, "Zr": 4}, "structure": {"method": "A learned potential's quench, last relaxed in r²SCAN+rVV10 by our DFT code.", "cubic_cell_side_angstrom": 10.907, "positions_angstrom": {"In": [[10.76, 6.59, 4.74], [0.26, 0.21, 6.02], [0.89, 5.29, 7.56], [5.21, 10.74, 6.68], [9.64, 1.02, 2.87], [0.8, 9.02, 2.61], [2.61, 2.42, 7.58], [8.09, 4.21, 3.28], [0.15, 4.1, 2.01], [9.86, 7.87, 7.76], [6.37, 5.79, 0.77], [0.89, 6.81, 10.58], [2.2, 0.92, 2.87], [1.92, 2.57, 10.48], [4.0, 8.56, 1.23], [10.18, 2.41, 8.82], [10.52, 10.26, 10.72], [2.53, 9.96, 8.8], [7.25, 10.08, 0.62], [4.83, 2.86, 1.3], [7.86, 2.41, 0.49], [5.84, 7.98, 8.68], [8.01, 1.74, 6.09], [3.21, 5.83, 2.73]], "O": [[9.58, 9.5, 8.98], [9.05, 3.53, 10.09], [1.26, 8.99, 10.08], [8.41, 6.11, 0.31], [1.0, 2.07, 6.3], [6.94, 9.19, 4.11], [0.26, 1.3, 10.25], [6.48, 4.67, 9.72], [3.81, 3.67, 9.39], [4.45, 9.48, 8.1], [8.5, 4.4, 7.49], [7.26, 5.72, 4.41], [5.73, 4.35, 6.76], [2.65, 9.9, 2.0], [8.5, 0.63, 10.42], [5.17, 7.31, 10.67], [7.63, 6.87, 8.27], [5.45, 9.98, 1.64], [1.58, 4.86, 3.39], [6.93, 1.53, 8.01], [4.64, 6.27, 8.31], [7.36, 9.9, 6.8], [4.31, 10.05, 4.78], [7.05, 7.21, 2.2], [2.78, 6.89, 0.81], [5.87, 7.1, 6.03], [2.9, 2.12, 1.33], [1.21, 4.49, 0.34], [2.84, 1.08, 9.15], [9.28, 2.91, 2.03], [1.35, 10.43, 4.29], [4.56, 2.02, 6.93], [5.91, 2.1, 10.57], [2.03, 10.16, 6.81], [3.21, 7.45, 6.19], [6.79, 3.89, 1.68], [0.11, 7.4, 1.43], [0.09, 10.85, 1.82], [8.79, 7.22, 5.91], [4.46, 4.91, 4.43], [4.42, 7.5, 3.08], [3.1, 2.36, 4.46], [7.58, 0.65, 2.25], [10.3, 6.2, 9.09], [9.71, 8.33, 3.62], [2.14, 6.17, 9.08], [8.98, 9.07, 0.9], [0.54, 2.31, 3.37], [1.63, 7.66, 3.96], [9.7, 5.57, 2.94], [7.31, 3.17, 4.85], [6.72, 9.64, 9.59], [10.87, 4.62, 5.6], [1.02, 3.46, 8.61], [10.22, 9.37, 6.29], [5.2, 1.92, 3.12], [0.54, 7.08, 6.68], [9.17, 0.39, 4.79], [9.48, 1.06, 7.45], [6.2, 0.96, 5.24], [4.38, 4.9, 1.12], [2.67, 4.39, 6.5]], "Sn": [[4.21, 5.8, 6.37], [9.06, 7.31, 1.86], [7.42, 5.73, 6.45], [8.47, 5.31, 9.36], [6.14, 7.33, 4.01], [1.44, 3.46, 4.87], [2.61, 9.0, 5.22], [8.61, 9.23, 5.2], [8.06, 10.74, 8.55]], "Zr": [[5.87, 0.04, 3.4], [3.75, 5.69, 10.04], [5.03, 2.92, 5.02], [5.68, 3.05, 8.73]]}}, "density": {"method": "The volume that VASP's r²SCAN+rVV10 gave after the learned potential's quench.", "known_error": "It was 4% from the measured density (root mean square) in 45 oxide glasses and dense films.", "g_per_cm3": 6.63}, "thermal_conductivity": {"method": "Calculated by the harmonic theory of Allen and Feldman, in r²SCAN+rVV10 without spin, by our plane-wave PAW DFT code. That relaxed the cell's atoms again at its volume, to 0.003 eV/Å, and found its force constants by perturbation theory, at 500 eV and Γ. They were interpolated to 4×4×4 wavevectors, with the long-ranged forces of the Born charges. A mode's diffusivity sums its couplings to the others by the heat flux, and we gave that sum's delta function a Gaussian's standard deviation of 1 meV, which is four spacings of the lower half of the modes. The modes have Bose–Einstein statistics, and the structure is frozen at every temperature. Anharmonicity, the long free paths of sound waves, any electrons' heat and a film's interfaces are left out.", "known_error": "It usually reads low, and it failed its check on films. For about 55 bulk oxide glasses at room temperature, it gave a median 0.8 of the measured value, and 0.65 to 1.1 for eight in ten. About a quarter of those were measured as diffusivities, which we multiplied by our own heat capacities. For 19 oxide and nitride films the median was 0.8 too, but that range was 0.5 to 1.6, and it predicted the changes between one laboratory's films no better than assuming none. In–Zn and In–Ga–Zn oxides read 0.45 to 0.75, and no oxide of Hf or Zr could be checked. Other temperatures are nearly unchecked, and the cold values can be much lower still, as Si₃N₄'s was at 100 K.", "at_300_k_w_per_m_k": 0.824, "along_x_y_and_z_at_300_k_w_per_m_k": [0.829, 0.806, 0.838], "by_temperature_w_per_m_k": {"100 K": 0.451, "150 K": 0.6, "200 K": 0.703, "250 K": 0.775, "300 K": 0.824, "400 K": 0.884, "500 K": 0.917, "600 K": 0.936}}, "dielectric_response": {"method": "Perturbation theory in r²SCAN+rVV10 by our DFT code, on a shifted 2×2×2 mesh, with the ions' part from the harmonic modes at Γ. One soft mode can dominate that part in a cell.", "known_error": "These weren't themselves checked against measurements. In 356 oxide cells both constants were a median 2% above those of a method in VASP, whose static constant erred by about 25% against measured oxides. That one was 1.6 to 1.8 times too high for five of nine films with much La or Zr, and only 0.4 to 0.6 of the four highest measured constants, those of Nb₂O₅, SrTa₂O₆, LaLuO₃ and a bismuth borate.", "electronic_dielectric_constant": 4.42, "static_dielectric_constant": 18.1, "mean_born_charges_e": {"In": 3.31, "O": -2.2, "Sn": 4.06, "Zr": 5.14}}, "notes_on_the_results": {"remarks": ["3 of the 6 melts showed Bragg peaks at first, and ended amorphous only when cooled again, faster."]}, "run_times": ["r²SCAN+rVV10 relaxation, perturbation theory with a field and Allen–Feldman sums in our DFT code (99 atoms): 670 s on 16 vCPUs (AMD EPYC)."]}